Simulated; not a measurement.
{"formula": "Ta2O3(TeO3)2", "space_group": "P2_1/c", "property": "point defect", "of": {"defect": "Cl on O's site", "site": ["O", "4e", 0.2845, 0.065, 0.9104]}, "method": {"name": "HSE06 supercell at one k-point, with the atoms held where r²SCAN left them after a search in PBEsol, and corrected for its size", "program": "VASP 6.6.1, with our DFT code for the band gap and the permittivities, and pydefect 0.10.1 for the correction"}, "notes": ["Only the nearest neighbours are listed, so longer bonds may be left out.", "In such a compound of Ta, HSE06's gap may be too wide as well as too narrow, and the levels' depths err with it.", "The remaining notes are on the crystal's structure and ground state.", "In a wide-gap oxide of Ti, V, Nb, Ta, Mo or W, the gap in r²SCAN is typically 0 to 15% below the measured edge of absorption, by our tests."], "structure": {"cell": {"a": 7.155, "b": 7.557, "c": 14.731, "beta": 102.78}, "sites": [["Ta", "4e", 0.0538, 0.2011, 0.9329], ["Ta", "4e", 0.3671, 0.0042, 0.5986], ["Te", "4e", 0.1292, 0.6367, 0.8162], ["Te", "4e", 0.461, 0.064, 0.8338], ["O", "2a", 0, 0, 0], ["O", "2d", 0.5, 0, 0.5], ["O", "4e", 0.0946, 0.5923, 0.6886], ["O", "4e", 0.1142, 0.0977, 0.3531], ["O", "4e", 0.1751, 0.6705, 0.0526], ["O", "4e", 0.2076, 0.196, 0.5439], ["O", "4e", 0.2771, 0.0487, 0.7202], ["O", "4e", 0.2845, 0.065, 0.9104], ["O", "4e", 0.3986, 0.657, 0.8327], ["O", "4e", 0.4803, 0.1914, 0.3284]], "relaxed_in": "r²SCAN", "starting_structure": "a measured one from the Crystallography Open Database"}, "values": {"host_band_gap_eV": 4.67, "stable_charges": [1, -1], "transition_levels": [{"charges": "+1/-1", "above_valence_band_eV": 3.82, "below_conduction_band_eV": 0.86}]}, "ground_state": {"method": "r²SCAN", "program": "our DFT code", "energy_above_hull_meV_per_atom": 0, "magnetic_order": "none"}, "notes_on_the_results": {"notes": ["Charges from +1 to −1 were calculated, in a supercell of 104 atoms whose images lie 10.4 Å apart. There, at one mean-value k-point, away from Γ, VASP relaxed 13 defect structures with PBEsol, and then, with r²SCAN, the best at each charge that the defect held. A relaxation stops, often at its first step in the second functional, once it is predicted to gain under 4 meV more in the first or 8 meV in the second, and that gain is counted. One that runs out of steps may have up to 50 meV left. The size correction (after Kumagai and Oba) uses a static permittivity of 20 to 27 by axis. Of three sites it is on the one that is lowest at a charge of +1, by 0.69 and 1.35 eV in PBEsol. Its other charges were started only there, and on another site its levels may differ. Of the ten sites that O has, only three were calculated.", "VASP then ran HSE06 on four of the defect's structures and on the perfect cell, with the atoms held. Those are the states that were stable in r²SCAN or might become so, and the hybrid hasn't tested any other charge. The valence-band top is the perfect cell's highest level, moved by r²SCAN's step from its k-point to the true top, and the gap of 4.7 eV is HSE06's by our DFT code. These values leave out spin–orbit coupling, which narrows the ground state's gap by 0.10 eV.", "As the Fermi level rises through the gap, the defect's charge goes from +1 to −1. (+1/−1) lies 3.82 eV above the valence-band top and 0.86 eV below the conduction-band bottom. It takes more than one electron at once (negative U), and there the charge 0 lies 0.23 eV higher.", "Counting from the valence-band top, the study from r²SCAN's energies, in the same gap, has (+1/−1) at 3.77 eV.", "At a charge of +1, it has 1 Te at 2.57 Å, 1 Ta at 2.70 Å and 4 O at 2.89 to 3.13 Å, where O had 1 Te at 1.87 Å, 1 Ta at 2.03 Å and 4 O at 2.71 to 2.81 Å, and lies 0.6 Å off the site. At a charge of −1, it has 1 Ta at 2.58 Å, 1 Te at 2.86 Å and 3 O at 2.89 to 3.12 Å, where O had 1 Te at 1.87 Å, 1 Ta at 2.03 Å and 3 O at 2.71 to 2.81 Å, and lies 0.7 Å off the site, and one Te atom has moved 0.9 Å away from the defect's site."], "on_the_method": {"known_error": "Twenty donors' levels were 0.13 eV from measured ones on average, but the eight deeper than 0.1 eV were 0.3 off and the worst 1.2."}}, "run_times": {"this_property": ["Our DFT code, r²SCAN single point (52 atoms, 18 k-points): 15 s on 16 vCPUs (Intel Xeon).", "Our DFT code, HSE06 single point with band energies (52 atoms, 8 k-points, bands at 2 k-points): 2.1 min on 32 vCPUs (AMD EPYC).", "Our DFT code, r²SCAN single point with band energies (52 atoms, 24 k-points, bands at 4 k-points): 11 s on 16 vCPUs (AMD EPYC).", "Our DFT code, r²SCAN DFPT Γ-point phonons, permittivity and Born charges with their ground state (52 atoms, 18 k-points, further k-points of its own for the field's response): 2.8 min on 16 vCPUs (AMD EPYC).", "pydefect, finite-size charge corrections, 18 runs: 1 to 3 s each on 4 vCPUs (AMD EPYC), summing to 32 s.", "Its runs, timed or not, include those on the perfect crystal, and the semilocal search for the defect's structures."]}}